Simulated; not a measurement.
{"step": "CH2CHCH* → CHCHCH* + H*", "face": "HfN(100)", "about": "Part of a network of reactions for the thermal atomic layer deposition of HfN on itself. The slab was cut from the crystal at rev-vdW-DF2's lattice (a = 4.529 Å), and is 6.9 Å thick, with its lowest 50% of atoms held and Hf and N outermost. In rev-vdW-DF2 it had the lowest surface energy of 6 endings with the film's own formula, of 6 low-index faces that aren't polar, each in its smallest cell. In rev-vdW-DF2's tests of this slab with Cl, CO and an adatom, a finer k-mesh than the energies' moved an energy of adsorption by up to 0.02 eV (1.1%), a wider cell (where the site was the same) by 0.01 eV (0.6%), and more held layers by 0.07 eV (3.0%), where the percentages are of those energies' mean size. Its low work function can bring the program's warning of density in the vacuum, but 7.5 Å more vacuum moved the energies of NH₃, NH₂ and Br by at most 0.001 eV (0.1% of their binding). Vibrations are taken on a rigid slab, so by the reduced mass the stretch of a bond to one of its N, other than H's, can be a quarter or more too low.", "method": "Plane-wave PAW DFT in our DFT code. rev-vdW-DF2 made the structures and vibrations, from starts that learned potentials proposed, and r²SCAN+rVV10, optB88-vdW and RPBE are single points on those structures. optB88-vdW is close kin to rev-vdW-DF2, so their agreement shows little, and RPBE has no dispersion, so it binds large fragments too weakly. A star marks what is adsorbed. Each fragment is alone in its cell on a clean face, where a film that grows is crowded and rough. Energies are electronic, with no zero-point energy unless they say so. The slab is Hf40N40, with its lowest 40 atoms held, in a cell of 1.03 nm² by 25 Å, with a dipole correction. Its k-mesh is 2×2 shifted for structures and 3×3 for energies, which are extrapolated from a Gaussian smearing of 0.2 eV. Each energy had a search for lower electronic states. rev-vdW-DF2's also tested for a magnet, and the other methods have spin only where it found one. Wavenumbers are with the slab held still, so by the reduced mass the stretch of a bond to one of its atoms is too low, by up to about half where that atom is much the lighter. Reactants and products are each at their lowest found, and apart, from runs that aren't among those timed here. Atoms count as bonded within 1.22 times the sum of their covalent radii plus 0.1 Å, and hollows of different stacking aren't told apart.", "search": "The learned potential PET-MAD began 18 scans and 40 guesses with the bonds half made, and refined the lowest, which it also tried at 24 other places. Another learned potential climbed from 32 copies of the lowest tops. DFT tried 2 of the lowest paths, and a lower one may exist. Moves between sites and conformers are taken to be faster than the step. One calculator jumped between all these structures, which is the likely cause of any warning on its trajectory's energy.", "known_errors": ["Against 15 barriers of small molecules on Ru, Rh, Ir and NiAl, derived from measurements (three are those of functionals that match molecular beams, one of them RPBE), the mean absolute error was 0.41 eV (46% of the mean size) in rev-vdW-DF2, 0.50 (55%) in r²SCAN+rVV10, 0.35 (39%) in optB88-vdW and 0.16 (18%) in RPBE. On average rev-vdW-DF2 put the 7 from the gas 0.56 eV (77%) too low, the 5 splittings on the surface 0.29 eV (31%) too low and the 3 recombinations 0.28 eV (22%) too high. In rev-vdW-DF2, 29 differences between them of over 0.2 eV (0.87 on average) were 58% off, and 86% had the right sign. So rev-vdW-DF2 missed our pass mark (0.2 eV and 25%, with differences under 50% off and 85% right in sign). RPBE met it. Trends between faces are barely tested. No measured case had a halogen, a precursor or a large ligand, or was on Mo or a silicide.", "A random 162 steps were searched again on PET-MAD alone, about three times as hard and from another seed. In rev-vdW-DF2 its top was over 0.1 eV lower (about 14% of a typical barrier) in 24, and that much higher in 11. Only 10 of the lower ones were converged saddles that lead to the products, and those were at most 0.5 eV lower.", "As a test of the program alone, VASP made r²SCAN+rVV10 single points on the same structures for 1099 steps of smaller fragments without spin. Its barriers differed from our DFT code's by a mean 0.004 eV (0.6% of their mean size), and by at most 0.03."], "outcome": "The top is a saddle that was converged on DFT's forces, with a negative curvature along its mode. DFT relaxations from its two sides gave the structures before and after it. Those could stop at 0.05 eV/Å, so either may be a shelf and no true minimum.", "top_above_the_reactants_eV": {"rev-vdW-DF2": 0.98, "r²SCAN+rVV10": 0.9, "optB88-vdW": 0.97, "RPBE": 1.08, "range": "0.18 eV, 18% of their mean size (0.08 eV without RPBE)"}, "reaction_energy_eV": {"rev-vdW-DF2": 0.25, "r²SCAN+rVV10": -0.01, "optB88-vdW": 0.14, "RPBE": 0.19, "range": "0.26 eV, 176% of their mean size (0.26 eV without RPBE)", "signs": "too near zero to tell"}, "rates": {"about": "By transition-state theory, at kT/h over the highest in free energy of the top and the two sides, with no tunnelling, diffusion or count of equivalent paths. Where two fragments meet, a constant is per site, and is to be multiplied by both coverages. The adsorbate's atoms vibrate harmonically on a rigid slab, with imaginary modes and those under 50 cm⁻¹ raised to that, which understates the entropy of what is loosely bound.", "°C": [200, 300, 400], "forward": {"rev-vdW-DF2_zero_point_change_to_the_top_eV": -0.15, "rev-vdW-DF2_prefactor_over_the_top_at_300_°C_per_s": "3.5e+12", "log10_rate_constant_per_s": {"rev-vdW-DF2": [3.6, 5.2, 6.3], "r²SCAN+rVV10": [4.5, 5.9, 7.0], "optB88-vdW": [3.7, 5.3, 6.4], "RPBE": [2.6, 4.4, 5.6], "range": [1.9, 1.5, 1.4], "range_without_RPBE": [0.9, 0.7, 0.7]}}, "backward": {"rev-vdW-DF2_zero_point_change_to_the_top_eV": -0.01, "rev-vdW-DF2_prefactor_over_the_top_at_300_°C_per_s": "5.5e+12", "log10_rate_constant_per_s": {"rev-vdW-DF2": [5.1, 6.4, 7.4], "r²SCAN+rVV10": [3.2, 4.9, 6.1], "optB88-vdW": [4.0, 5.6, 6.6], "RPBE": [3.4, 5.1, 6.2], "range": [1.9, 1.5, 1.3], "range_without_RPBE": [1.9, 1.5, 1.3]}}}, "in_rev-vdW-DF2": {"apart": {"CH2CHCH*": "C to 2 Hf; C to 1 Hf (×2)", "CHCHCH*": "C to 2 Hf (×2); C to 1 Hf", "H*": "H to 1 Hf"}, "along_the_path": {"before": {"eV_against_the_top_on_the_structures_mesh": -0.82, "parting_C5–H7_Å": 1.12, "bonded": "C to 2 Hf (×2); C to 1 Hf"}, "top": {"eV_against_the_top_on_the_structures_mesh": 0.0, "parting_C5–H7_Å": 1.73, "bonded": "C to 2 Hf (×2); C to 1 Hf; H to 1 Hf"}, "after": {"eV_against_the_top_on_the_structures_mesh": -0.42, "parting_C5–H7_Å": 2.59, "bonded": "C to 2 Hf (×2); C to 1 Hf; H to 2 Hf"}}, "at_the_top": {"bonds_to_the_slab_Å": {"C1–Hf(s)": [2.25, 2.51], "C3–Hf(s)": [2.51], "C5–Hf(s)": [2.33, 2.37], "H7–Hf(s)": [1.97]}, "own_bonds_Å": {"C1–H2": 1.11, "C1–C3": 1.42, "C3–H4": 1.1, "C3–C5": 1.42, "C5–H6": 1.1}, "bader_charge_e": -1.71, "bader_charges_e": {"C1": -0.64, "H2": -0.04, "C3": -0.14, "H4": -0.0, "C5": -0.54, "H6": -0.02, "H7": -0.33}, "work_function_eV": {"clean": 2.87, "with_it": 3.33}, "d_band_centre_of_the_bonded_atoms_when_clean_eV": 1.44, "largest_move_of_a_slab_atom_Å": 0.4, "wavenumbers_cm-1": "837i 191 209 248 369 407 447 586 692 748 792 912 1022 1072 1229 1257 1332 1383 2865 2926 2963", "structure_Å": "C1 0.00 0.00 1.98; H2 0.11 -0.97 2.50; C3 0.83 0.98 2.58; H4 1.31 0.74 3.54; C5 1.18 2.22 1.98; H6 1.88 2.83 2.58; H7 -0.31 3.04 1.72; Hf(s) -1.20 -0.34 0.11; Hf(s) 1.68 0.68 0.24; Hf(s) 0.73 3.56 0.14"}}, "run_times": ["a search for a fragment's poses with the learned potential PET-MAD (87 atoms): 501 s on 16 vCPUs (Intel Xeon).", "a search for a step's saddles with the learned potential PET-MAD (87 atoms): 1,151 s on 16 vCPUs (Intel Xeon).", "rev-vdW-DF2 search for a saddle and its ends in our DFT code, with the learned potential PET-MAD choosing the steps (87 atoms): 534 s on 16 vCPUs (AMD EPYC).", "rev-vdW-DF2 relaxation of a slab in our DFT code (80 atoms): 41 s on 16 vCPUs (AMD EPYC).", "rev-vdW-DF2 single point on a slab in our DFT code, with a search for lower electronic states, 3 runs (80 to 87 atoms): 50 to 827 s each on 16 vCPUs (AMD EPYC, Intel Xeon).", "r²SCAN+rVV10 single point on a slab in our DFT code, with a search for lower electronic states, 2 runs (80 to 87 atoms): 185 to 506 s each on 16 vCPUs (AMD EPYC, Intel Xeon).", "optB88-vdW single point on a slab in our DFT code, with a search for lower electronic states, 2 runs (80 to 87 atoms): 68 to 269 s each on 16 vCPUs (AMD EPYC, Intel Xeon).", "RPBE single point on a slab in our DFT code, with a search for lower electronic states, 2 runs (80 to 87 atoms): 60 to 161 s each on 16 vCPUs (AMD EPYC, Intel Xeon).", "searches for saddles and their ends with a learned potential, and not DFT (87 atoms): 23 s on one shared H100.", "rev-vdW-DF2 force constants of an adsorbate by finite differences in our DFT code, 2 runs (87 atoms): 533 to 690 s each on 16 vCPUs (AMD EPYC, Intel Xeon)."]}